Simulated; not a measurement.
{"material": "amorphous SiO₂/largely crystalline HfO₂ with an oxide layer of 75% Mo and 25% Tc", "family": "dipole layers between amorphous silica and largely crystalline hafnia", "design": {"dopant": "Tc", "codopant": "Mo", "share": 75}, "added_cations_1e14_per_cm2": {"Mo": 5.44, "Tc": 1.81}, "method": "Learned potentials made this structure. NEP89 quenched the two films, and PET-MAD relaxed them, and then, with every mass set to 25 u, melted the middle of the stack at 5000 K, held it at 3200 K for 4.5 ps, cooled it to 1400 K in 9 ps and then to 100 K, and relaxed it. r²SCAN at 500 eV (PAW, Γ point, dipole correction) then relaxed it for up to 12 steps, towards 0.12 eV/Å. Atoms tagged 0 stayed where the potentials put them, and those tagged 2 moved as one body. The undoped stacks' and crystalline oxides' values were calculated beforehand in the DFT code, with the same PAW files. A threshold shift is the vacuum step of a blank, which is the same stack with a layer of HfO₂, less this stack's. In trials with Tc alone, no chain of bonds joined the silica to the hafnia in 8 of 11 cells. The shift of such a cell is that of two separate faces with the oxide between them, and not of a bonded gate stack.", "check_against_measurements": "This method missed its check: for six elements, differences between mean shifts were 0.32 V off, where 0.25 was allowed and predicting no change gives 0.44. That supports a large change's direction, and not its size. The other quantities are unchecked. No measured shift was compared for Mo. No measured shift was compared for Tc.", "limits": "There is no silicon channel, gate metal or fixed charge, and the layer was put at the interface by hand. The potentials have no explicit long-range electrostatics. PET-MAD's energies favour large dipoles more than r²SCAN's do, so it probably exaggerates differences between layers. The slab's free faces can set its gap. The melt's height is fixed by an assumed volume for each oxide, which the added thickness mostly repeats.", "note": "This is one small glass. Its step scatters from glass to glass by 0.6 to 1.2 V, depending on the layer, so only the mean of many is a prediction. A state's shares are as the DFT code divides it among the atoms, and another division would give other shares.", "zero_of_the_shifts": "The blank only adds HfO₂ to HfO₂, which should shift nothing, yet its vacuum step lies 0.26 ± 0.05 V from that of the stack with no layer, for an unknown cause. So the zero of these shifts is unsure by about that much, and those from the blank were mostly more negative than the measured ones.", "r2SCAN": {"vacuum_step_hafnia_less_silica_eV": 0.123, "slab_gap_eV": 2.041, "highest_filled_state_shares": {"O": 0.94, "Si": 0.0, "Hf": 0.05, "Mo": 0.01, "Tc": 0.0}, "lowest_empty_state_shares": {"O": 0.38, "Si": 0.0, "Hf": 0.05, "Mo": 0.56, "Tc": 0.02}, "threshold_shift_V": -1.673, "largest_force_left_eV_per_angstrom": 0.047, "dopants": {"Mo": {"effective_coordination_number": 4.08, "oxygen_bond_angstrom": 1.79, "share_of_its_oxygens_on_Si": 0.21, "share_of_its_oxygens_on_Hf": 0.61}, "Tc": {"effective_coordination_number": 3.89, "oxygen_bond_angstrom": 1.722, "share_of_its_oxygens_on_Si": 0.0, "share_of_its_oxygens_on_Hf": 0.5}}, "Si_O_Si_bridges": 45, "oxygens_on_one_Si": 6, "O_O_bonds": 0}, "structure_from_the_learned_potentials": {"cell_angstrom": [10.5, 10.5, 31.0], "elements": "O O Si O O O O O O O Si O O O Si Si O O Si Si O O Si Si O O Si O Si Si O Si Si Si Si Si O Si Si O Si O Si O O O O O Si O O O O O O Si O O O O O O O Si O O Si O O O O O Hf O O Hf O O O O O Hf Hf Hf O Hf O O O O Hf O O O Hf O O Hf Hf O O O O O O O Hf O O O Hf Hf Hf O O O O O O O O Hf O O O Hf Hf Hf O Hf O Hf O O Hf O O O O Hf Hf Hf O O O O O O O Mo O O Tc O Mo O O O O O O O O O O O Mo O Mo O Mo Mo Tc O O O O", "tags": "010111010010110100001001011111000111000000000101000011110111110111111000211212212211112222212211112211211212211121122121221121121222211211221221111111111111111111111111111111111", "positions_angstrom": [[8.918, 8.432, 8.264], [3.574, 10.405, 12.35], [9.775, 1.052, 7.03], [8.906, 5.177, 22.228], [10.025, 8.662, 10.403], [5.588, 0.594, 10.926], [4.837, 8.443, 7.862], [9.809, 6.86, 12.114], [6.283, 1.078, 8.478], [0.777, 1.049, 6.443], [6.085, 7.261, 11.119], [5.702, 6.305, 5.433], [0.767, 0.445, 10.991], [5.143, 6.624, 9.915], [7.134, 6.383, 6.306], [0.565, 10.318, 12.453], [3.78, 4.45, 5.178], [2.109, 9.531, 5.318], [1.842, 8.138, 6.159], [5.511, 2.351, 7.832], [7.517, 7.64, 10.444], [2.535, 3.349, 7.132], [4.111, 5.93, 5.829], [8.711, 3.363, 10.271], [6.579, 3.515, 7.609], [1.1, 8.776, 12.392], [0.444, 1.476, 9.818], [3.074, 5.155, 12.06], [0.414, 7.737, 11.357], [8.54, 8.708, 9.782], [4.159, 5.885, 7.453], [8.142, 3.76, 7.331], [2.794, 3.078, 8.701], [3.016, 0.882, 13.494], [1.805, 5.171, 11.014], [9.543, 5.295, 12.336], [8.94, 2.442, 6.731], [2.239, 0.499, 6.016], [9.228, 8.556, 6.673], [8.087, 7.658, 5.904], [5.133, 6.892, 8.296], [8.111, 5.044, 6.306], [3.501, 2.99, 5.868], [4.367, 2.756, 8.901], [4.866, 2.257, 6.358], [10.168, 2.711, 10.488], [2.849, 6.98, 5.51], [8.527, 4.527, 11.353], [3.508, 9.333, 8.191], [3.264, 0.193, 7.297], [6.653, 6.576, 7.848], [2.259, 8.384, 7.728], [7.883, 10.16, 10.023], [1.466, 6.725, 10.628], [0.541, 4.673, 11.973], [4.493, 9.925, 11.127], [0.204, 7.961, 6.216], [2.257, 4.315, 9.7], [7.553, 2.257, 10.459], [6.375, 6.367, 12.471], [5.271, 8.584, 11.565], [1.419, 0.635, 13.553], [8.663, 4.085, 8.842], [6.855, 0.886, 9.984], [3.595, 9.697, 9.772], [8.607, 5.41, 13.687], [7.363, 6.482, 13.797], [1.872, 1.848, 9.179], [0.079, 1.756, 19.154], [9.102, 10.183, 6.421], [2.8, 1.732, 5.085], [9.939, 0.973, 8.65], [10.288, 7.983, 25.488], [4.984, 7.95, 22.312], [8.489, 7.774, 21.939], [6.788, 2.736, 25.491], [2.388, 4.344, 17.053], [1.541, 4.029, 25.862], [3.288, 1.26, 24.101], [6.761, 1.644, 20.433], [10.286, 9.235, 23.905], [3.288, 2.734, 25.488], [6.66, 3.229, 18.747], [3.63, 3.379, 18.381], [1.233, 2.696, 21.62], [4.569, 8.872, 18.837], [8.538, 1.59, 25.915], [3.288, 6.511, 24.103], [6.789, 6.51, 24.102], [8.536, 9.279, 25.863], [8.538, 5.398, 24.39], [5.247, 2.711, 22.677], [10.289, 6.513, 24.099], [1.537, 1.588, 25.913], [1.609, 6.362, 20.367], [3.368, 1.709, 21.316], [2.063, 6.839, 15.582], [8.743, 0.901, 20.166], [3.288, 7.984, 25.49], [5.037, 1.588, 25.914], [8.375, 10.326, 21.968], [5.975, 9.57, 20.005], [10.287, 1.262, 24.102], [3.645, 0.663, 14.965], [9.188, 2.523, 21.441], [5.038, 6.838, 25.915], [1.695, 0.874, 20.352], [6.787, 9.234, 23.906], [10.287, 3.985, 23.908], [6.626, 7.127, 20.468], [6.679, 8.796, 21.763], [10.274, 8.816, 21.794], [6.789, 7.983, 25.49], [1.632, 7.755, 21.86], [10.302, 5.484, 16.406], [5.034, 4.029, 25.863], [8.534, 4.03, 25.865], [1.521, 5.123, 22.193], [6.788, 1.261, 24.103], [5.53, 10.072, 17.242], [8.54, 6.838, 25.915], [5.038, 0.148, 24.39], [2.871, 4.745, 19.992], [1.638, 10.316, 22.264], [3.288, 3.984, 23.905], [5.199, 5.731, 20.328], [8.472, 6.261, 20.495], [1.536, 0.148, 24.387], [3.187, 9.032, 17.134], [5.038, 5.398, 24.39], [5.037, 9.278, 25.863], [8.536, 0.149, 24.39], [6.787, 3.983, 23.907], [4.641, 5.183, 22.145], [3.301, 8.859, 21.841], [1.536, 9.279, 25.861], [5.102, 10.498, 22.241], [5.21, 5.063, 18.349], [3.288, 9.233, 23.905], [10.288, 2.734, 25.491], [3.178, 3.765, 21.803], [1.537, 5.399, 24.39], [1.536, 6.838, 25.915], [0.895, 0.304, 17.064], [7.057, 0.21, 14.54], [3.663, 7.309, 20.071], [8.882, 10.333, 18.235], [5.445, 7.396, 17.693], [10.269, 7.296, 20.273], [3.119, 4.183, 13.658], [9.493, 10.41, 12.879], [7.19, 4.361, 17.096], [9.972, 1.044, 17.557], [10.439, 10.177, 20.376], [10.255, 3.871, 21.761], [4.843, 3.303, 20.194], [10.367, 4.754, 20.207], [2.59, 1.85, 18.856], [7.86, 8.042, 13.709], [7.976, 6.636, 18.127], [3.337, 2.427, 13.093], [9.468, 1.969, 16.247], [4.878, 8.564, 14.901], [5.165, 2.426, 17.707], [4.39, 4.659, 14.654], [1.676, 4.349, 14.538], [5.221, 1.644, 21.382], [3.094, 9.846, 20.03], [8.397, 9.719, 14.241], [6.746, 6.364, 15.308], [6.639, 6.072, 17.17], [4.337, 9.74, 15.986], [1.417, 5.796, 16.728], [1.488, 6.614, 18.28], [7.138, 4.725, 20.109], [8.309, 2.214, 18.627], [9.307, 9.57, 15.656]]}, "structure_after_r2SCAN": {"cell_angstrom": [10.5, 10.5, 31.0], "elements": "O O Si O O O O O O O Si O O O Si Si O O Si Si O O Si Si O O Si O Si Si O Si Si Si Si Si O Si Si O Si O Si O O O O O Si O O O O O O Si O O O O O O O Si O O Si O O O O O Hf O O Hf O O O O O Hf Hf Hf O Hf O O O O Hf O O O Hf O O Hf Hf O O O O O O O Hf O O O Hf Hf Hf O O O O O O O O Hf O O O Hf Hf Hf O Hf O Hf O O Hf O O O O Hf Hf Hf O O O O O O O Mo O O Tc O Mo O O O O O O O O O O O Mo O Mo O Mo Mo Tc O O O O", "tags": "010111010010110100001001011111000111000000000101000011110111110111111000211212212211112222212211112211211212211121122121221121121222211211221221111111111111111111111111111111111", "positions_angstrom": [[8.918, 8.432, 8.264], [3.596, 10.268, 12.357], [9.775, 1.052, 7.03], [9.144, 4.784, 22.068], [10.067, 8.66, 10.376], [5.587, 0.576, 10.921], [4.837, 8.443, 7.862], [9.847, 6.844, 12.05], [6.283, 1.078, 8.478], [0.777, 1.049, 6.443], [6.136, 7.212, 11.103], [5.702, 6.305, 5.433], [0.79, 0.432, 10.981], [5.169, 6.596, 9.905], [7.134, 6.383, 6.306], [0.61, 10.316, 12.454], [3.78, 4.45, 5.178], [2.109, 9.531, 5.318], [1.842, 8.138, 6.159], [5.511, 2.351, 7.832], [7.569, 7.599, 10.43], [2.535, 3.349, 7.132], [4.111, 5.93, 5.829], [8.727, 3.348, 10.266], [6.579, 3.515, 7.609], [1.125, 8.769, 12.388], [0.456, 1.464, 9.816], [3.172, 5.073, 11.97], [0.461, 7.738, 11.335], [8.566, 8.696, 9.79], [4.159, 5.885, 7.453], [8.142, 3.76, 7.331], [2.794, 3.078, 8.701], [3.103, 0.768, 13.514], [1.863, 5.173, 10.99], [9.61, 5.28, 12.301], [8.94, 2.442, 6.731], [2.239, 0.499, 6.016], [9.228, 8.556, 6.673], [8.087, 7.658, 5.904], [5.133, 6.892, 8.296], [8.111, 5.044, 6.306], [3.501, 2.99, 5.868], [4.367, 2.756, 8.901], [4.866, 2.257, 6.358], [10.185, 2.701, 10.481], [2.849, 6.98, 5.51], [8.57, 4.518, 11.337], [3.508, 9.333, 8.191], [3.264, 0.193, 7.297], [6.653, 6.576, 7.848], [2.259, 8.384, 7.728], [7.884, 10.139, 10.027], [1.542, 6.738, 10.631], [0.604, 4.67, 11.939], [4.526, 9.873, 11.121], [0.204, 7.961, 6.216], [2.252, 4.328, 9.649], [7.569, 2.239, 10.451], [6.431, 6.295, 12.432], [5.346, 8.553, 11.527], [1.486, 0.643, 13.526], [8.663, 4.085, 8.842], [6.859, 0.871, 9.985], [3.607, 9.673, 9.772], [8.712, 5.376, 13.661], [7.423, 6.392, 13.765], [1.881, 1.842, 9.173], [0.3, 1.329, 18.923], [9.102, 10.183, 6.421], [2.8, 1.732, 5.085], [9.939, 0.973, 8.65], [10.525, 7.6, 25.341], [5.221, 7.582, 22.179], [8.74, 7.4, 21.81], [7.024, 2.352, 25.344], [2.707, 4.073, 16.867], [1.778, 3.645, 25.716], [3.525, 0.877, 23.954], [7.008, 1.329, 20.33], [10.523, 8.851, 23.758], [3.525, 2.351, 25.342], [6.904, 2.86, 18.584], [3.856, 3.021, 18.247], [1.477, 2.312, 21.453], [4.801, 8.558, 18.718], [8.775, 1.206, 25.768], [3.525, 6.128, 23.956], [7.026, 6.127, 23.956], [8.773, 8.895, 25.716], [8.775, 5.015, 24.243], [5.471, 2.36, 22.534], [10.526, 6.129, 23.952], [1.774, 1.204, 25.766], [1.843, 5.994, 20.255], [3.612, 1.343, 21.146], [2.21, 6.591, 15.461], [8.948, 0.517, 20.007], [3.525, 7.601, 25.343], [5.274, 1.205, 25.767], [8.596, 9.946, 21.821], [6.226, 9.238, 19.874], [10.524, 0.878, 23.955], [3.703, 0.465, 14.972], [9.454, 2.143, 21.25], [5.275, 6.455, 25.768], [1.926, 0.515, 20.197], [7.024, 8.85, 23.759], [10.524, 3.602, 23.761], [6.868, 6.762, 20.362], [6.921, 8.426, 21.635], [10.516, 8.444, 21.654], [7.026, 7.6, 25.343], [1.868, 7.377, 21.739], [10.561, 5.094, 16.335], [5.27, 3.646, 25.716], [8.771, 3.647, 25.718], [1.753, 4.738, 22.051], [7.025, 0.878, 23.956], [5.73, 9.775, 17.119], [8.777, 6.454, 25.768], [5.275, -0.236, 24.243], [3.115, 4.386, 19.856], [1.891, 9.946, 22.114], [3.524, 3.601, 23.758], [5.428, 5.39, 20.191], [8.71, 5.899, 20.354], [1.773, -0.235, 24.24], [3.398, 8.696, 17.029], [5.274, 5.015, 24.244], [5.274, 8.895, 25.716], [8.773, -0.234, 24.243], [7.024, 3.6, 23.76], [4.885, 4.801, 21.99], [3.54, 8.488, 21.704], [1.773, 8.895, 25.714], [5.329, 10.131, 22.091], [5.444, 4.726, 18.202], [3.525, 8.849, 23.759], [10.525, 2.351, 25.344], [3.42, 3.381, 21.666], [1.774, 5.015, 24.244], [1.773, 6.455, 25.768], [1.068, -0.2, 16.876], [7.059, 0.146, 14.445], [3.896, 6.967, 19.956], [9.077, 9.904, 18.159], [5.701, 7.064, 17.681], [10.513, 6.93, 20.132], [3.311, 4.057, 13.541], [9.535, 10.384, 12.875], [7.421, 4.044, 16.952], [10.168, 0.581, 17.379], [10.676, 9.832, 20.265], [10.504, 3.5, 21.612], [5.073, 2.929, 20.033], [10.634, 4.37, 20.052], [2.794, 1.5, 18.679], [7.891, 7.966, 13.68], [8.237, 6.285, 18.026], [3.553, 2.275, 13.081], [9.729, 1.592, 16.104], [5.006, 8.397, 14.732], [5.392, 2.09, 17.545], [4.56, 4.601, 14.524], [1.86, 4.18, 14.409], [5.462, 1.278, 21.25], [3.33, 9.501, 19.891], [8.402, 9.654, 14.183], [6.844, 6.175, 15.256], [6.868, 5.745, 17.102], [4.486, 9.505, 15.9], [1.665, 5.487, 16.606], [1.752, 6.291, 18.154], [7.379, 4.369, 19.939], [8.504, 1.786, 18.438], [9.298, 9.505, 15.608]]}, "run_times": ["melt and quench of 2 cells with the learned potential PET-MAD, 64 runs (177 atoms): 2,484 to 8,202 s each on 4 vCPUs (AMD EPYC, Intel Xeon).", "r²SCAN relaxation, 128 runs (177 atoms): 149 to 1,150 s each on 16 vCPUs (AMD EPYC, Intel Xeon).", "HSE06 single point, 4 runs (177 atoms): 838 to 1,922 s each on 16 vCPUs (AMD EPYC, Intel Xeon)."]}